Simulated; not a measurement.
{"formula": "CaV(BO3)2", "space_group": "P-1", "property": "lattice thermal conductivity", "of": {"temperature_K": 600}, "method": {"name": "the phonons' Boltzmann equation with three-phonon, four-phonon and isotope scattering but none by spins, and wave-like tunnelling between branches, on forces from r²SCAN+U", "program": "The DFT code, phono3py 4.13 and FourPhonon 1.3, with our own scripts for the force constants", "known_error": "In our test of r²SCAN near 300 K on 44 crystals that are bonded in three dimensions, it lay typically 13% above single crystals' measured values and 50% above polycrystals', and one in ten was off by a factor of 2. None of those was a metal or a magnet, or held hydrogen."}, "notes": ["The crystal is taken as perfectly ordered, and any mixing of its elements on one kind of site, as in a solid solution, would usually lower the conductivity, and greatly if their masses differ widely.", "The conductivity is a mean over directions, for the perfect lattice as it is at 0 K, whether or not that survives to this temperature.", "The force constants were fitted to the forces in 142 randomly displaced supercells, with Born charges found by perturbation theory with PBEsol+U, on the crystal as relaxed in that, with a U of 2.4 eV on V.", "The forces are those of the ferromagnetic state that was calculated, at 0 K. Heat that the spins carry is left out, and so is their scattering of phonons. That scattering would lower the lattice's part, above all where the spins are disordered. In our test at 300 K, MnF₂, MnO and MnTe, and NiO and Fe₂O₃ with a U, came out at 0.7 to 1.4 times their measured conductivities, but Cr₂O₃ at 3.4 times.", "The strongest bonds set the cubic forces' share, which says little of a loosely held atom.", "The carriers' medians are weighted by the heat that each mode carries, and that of the free path needn't be the product of the other two. These medians follow whichever modes still carry the heat, so more scattering can raise them.", "Branches are counted from the lowest at each wavevector.", "The phonons' mesh has 1,089 wavevectors, and a listed mode's share of the heat is that of all its equivalent wavevectors together. The modes nearest Γ also stand for the longer waves that the mesh misses, so their shares, and those of the lowest frequencies, depend on the mesh.", "Tunnelling between branches is in the conductivity, and is left out of the shares of the heat and of the medians.", "An element's sites are numbered in the order in which the structure lists them.", "The heat capacity and the diffusivity too are the vibrations' alone.", "Wavevectors q are in the reciprocal axes of the conventional cell.", "The remaining notes are on the crystal's structure and ground state.", "r²SCAN+U can choose the wrong magnetic order, or give one to a crystal that really has none.", "A U can give moments to a compound with one d electron that really has none, as it does the metal SrVO₃, and VO₂, whose ions really pair."], "caution": "The crystal's structure or ground state is in some doubt; see the notes after the results.", "structure": {"cell": {"a": 4.742, "b": 4.759, "c": 5.856, "alpha": 113.66, "beta": 89.93, "gamma": 119.01}, "sites": [["Ca", "1a", 0, 0, 0], ["V", "1f", 0.5, 0, 0.5], ["B", "2i", 0.2359, 0.4769, 0.7106], ["O", "2i", 0.0677, 0.5632, 0.2795], ["O", "2i", 0.2894, 0.2158, 0.7132], ["O", "2i", 0.4985, 0.2132, 0.2781]], "relaxed_in": "r²SCAN+U (U = 1 eV on V)", "starting_structure": "a calculated one from the Alexandria database"}, "values": {"conductivity_W_per_m_K": 4.5, "conductivity_by_axis_W_per_m_K": {"a": 5.4, "b": 5.5, "c": 3.4}, "principal_conductivities_W_per_m_K": [2.9, 5.1, 5.5], "isotopically_pure_conductivity_W_per_m_K": 4.6, "conductivity_in_100_nm_grains_W_per_m_K": 3.9, "conductivity_by_axis_within_one_100_nm_grain_W_per_m_K": {"a": 4.8, "b": 4.8, "c": 2.8}, "frequency_below_which_heat_is_carried_in_100_nm_grains_cm-1": {"50%": 117, "90%": 342}, "percent_of_heat_by_the_lowest_three_branches_in_100_nm_grains": 68, "lattice_thermal_diffusivity_mm2_per_s": 1.3, "isochoric_heat_capacity_MJ_per_m3_K": 3.43, "heat_carriers": {"median_free_path_nm": 7.7, "median_speed_km_per_s": 4.0, "median_lifetime_ps": 1.7, "percent_of_heat_capacity_that_carries_half_the_heat": 1.5}, "frequency_below_which_heat_is_carried_cm-1": {"50%": 107, "90%": 306}, "percent_of_heat_by_frequency_cm-1": {"0 to 50": 18, "50 to 100": 29, "100 to 150": 23, "150 to 200": 10, "200 to 250": 6, "250 to 300": 3, "300 to 350": 2, "350 to 400": 2, "400 to 450": 1, "450 to 500": 1, "over 500": 4}, "percent_of_heat_by_branch": {"1": 23, "2": 27, "3": 21, "4": 4, "5": 3, "6": 4, "7 to 30": 17}, "modes_that_carry_the_most_heat": [{"branch": 3, "at": "q = (0, 0, 1/9)", "equivalent_wavevectors": 2, "frequency_cm-1": 45, "speed_km_per_s": 6.3, "lifetime_ps": 18, "percent_of_heat": 2.3}, {"branch": 3, "at": "q = (0, 1/11, 0)", "equivalent_wavevectors": 2, "frequency_cm-1": 71, "speed_km_per_s": 8.9, "lifetime_ps": 5.5, "percent_of_heat": 1.5}, {"branch": 3, "at": "q = (1/11, 0, 0)", "equivalent_wavevectors": 2, "frequency_cm-1": 68, "speed_km_per_s": 9.1, "lifetime_ps": 5.0, "percent_of_heat": 1.4}, {"branch": 2, "at": "q = (1/11, 0, 0)", "equivalent_wavevectors": 2, "frequency_cm-1": 37, "speed_km_per_s": 6.2, "lifetime_ps": 10, "percent_of_heat": 1.4}, {"branch": 2, "at": "q = (0, 1/11, −1/9)", "equivalent_wavevectors": 2, "frequency_cm-1": 36, "speed_km_per_s": 6.0, "lifetime_ps": 11, "percent_of_heat": 1.4}, {"branch": 3, "at": "q = (1/11, −1/11, 0)", "equivalent_wavevectors": 2, "frequency_cm-1": 73, "speed_km_per_s": 9.3, "lifetime_ps": 4.5, "percent_of_heat": 1.4}, {"branch": 3, "at": "q = (1/11, −1/11, 1/9)", "equivalent_wavevectors": 2, "frequency_cm-1": 73, "speed_km_per_s": 9.1, "lifetime_ps": 4.7, "percent_of_heat": 1.2}, {"branch": 2, "at": "q = (1/11, −1/11, 1/9)", "equivalent_wavevectors": 2, "frequency_cm-1": 45, "speed_km_per_s": 6.2, "lifetime_ps": 9.7, "percent_of_heat": 1.2}], "heat_capacity_weighted_anharmonic_linewidth_percent_of_frequency": 3.4, "cubic_forces_at_classical_thermal_displacements_percent_of_harmonic": 20, "four_phonon_percent_of_heat_carrying_phonons_scattering": 9, "tunnelling_percent_of_conductivity": 14}, "ground_state": {"method": "r²SCAN+U", "program": "dft", "energy_above_hull_meV_per_atom": 38, "magnetic_order": "ferromagnetic", "kind_of_order_is_decided_in_this_method": false}, "notes_on_the_results": {"notes": ["The direction of the lowest principal value lies 4° from the normal to a and b.", "The conductivity would be 9% higher without four-phonon scattering, and unchanged in the relaxation-time approximation.", "Our own correction for the longest sound waves, which phono3py's mesh samples poorly, gives 9% of the conductivity.", "The grains' walls are taken to scatter every phonon. The conductivity in grains includes 0.66 W/(m K) of tunnelling, which was calculated again with the walls' scattering added to the modes' widths. The values by axis within one grain include tunnelling.", "Tunnelling isn't calculated again for the mean values without four-phonon scattering and with one isotope of each element, but is held at 0.65 W/(m K).", "By the fitted force constants, the lowest optical mode at Γ is 172 cm⁻¹, with 56% of its kinetic energy on Ca and 37% on O (29% on O1); and the lowest mode of the waves that double the cell, at q = (1/2, 1/2, 1/2), is 90 cm⁻¹, with 39% of its kinetic energy on Ca, 32% on O (17% on O1 and 15% on O3) and 23% on V. A mode can be low because its atoms are heavy, so these shares needn't show which atom is held most loosely.", "A separate calculation of its harmonic spectrum, by frozen waves, found no imaginary mode at its own wavevectors.", "The remaining notes are on the crystal's structure and ground state.", "The magnetic order is undecided, since the lowest states are too close to rank with confidence.", "The gap depends on the order: in r²SCAN+U and on the same k-points, another state, with opposed spins and no net moment, has a gap that is 0.18 eV wider."]}, "run_times": {"this_property": ["Drawing of randomly displaced supercells: 1 s on 4 vCPUs (Intel Xeon).", "r²SCAN+U single point, 146 runs (spin-polarised): from 15 s (30 atoms, 24 k-points) to 2.6 min (50 atoms, 16 k-points) on 16 vCPUs (AMD EPYC), summing to 81 min.", "PBEsol+U single point, 4 runs (10 atoms, spin-polarised): from 8 s (60 k-points, light settings) to 14 s (100 k-points) on 4 vCPUs, summing to 41 s.", "PBEsol+U search for the lowest filling of the orbitals, 2 runs (10 atoms, 3×3×3 k-mesh, spin-polarised, light settings): 6 to 39 s each on 4 vCPUs (AMD EPYC).", "PBEsol+U relaxation, 2 runs (10 atoms, spin-polarised): 15 s (432 k-points, 2 steps) and 16 s (100 k-points, 10 steps) on 16 vCPUs (AMD EPYC).", "PBEsol+U single point with band energies, 2 runs (10 atoms, 432 k-points, spin-polarised): 11 s (bands at 32 k-points) and 15 s (bands at 602 k-points) on 16 vCPUs (AMD EPYC).", "PBEsol+U DFPT permittivity and Born charges with their ground state (10 atoms, 256 k-points, further k-points of its own for the field's response, spin-polarised): 92 s on 16 vCPUs (AMD EPYC).", "phono3py and FourPhonon, phonon Boltzmann transport with three-phonon scattering and randomly sampled four-phonon processes, after a fit of force constants to given forces (10 atoms, 1,089 three-phonon q-points): 11 min on 16 vCPUs (AMD EPYC).", "Together these used 26 vCPU-hours."]}}